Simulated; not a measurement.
{"formula": "P2N6H10S", "space_group": "P2_1/c", "property": "point defect", "of": {"defect": "S vacancy"}, "method": {"name": "r²SCAN+rVV10 supercell at one k-point, searched from several starting structures in PBEsol, corrected for its size, and set against HSE06's band edges", "program": "VASP 6.6.1, with our DFT code for the band edges and the permittivity, and pydefect 0.10.1 for the correction", "known_error": "Seven anion vacancies' levels were 0.6 eV from measured ones on average; formation energies were 0.5 eV off for Schottky and Frenkel pairs, nearly all in halides, and a like calculation of neutral oxygen vacancies was 0.8 eV off."}, "notes": ["Charges from +2 to −2 were calculated, in a supercell of 152 atoms whose images lie 11.7 Å apart. There, at one mean-value k-point, away from Γ, VASP relaxed ten defect structures with PBEsol, and then, with r²SCAN+rVV10, the best at each charge that the defect held. A relaxation stops, often at its first step in the second functional, once it is predicted to gain under 4 meV more in the first or 8 meV in the second, and that gain is counted. One that runs out of steps may have up to 50 meV left. The size correction (after Kumagai and Oba) uses a static permittivity of 4.4 to 6.3 by axis.", "The remaining notes are on the crystal's structure and ground state.", "In a crystal of molecules, the gap in r²SCAN+rVV10 was typically 35 to 45% narrower than by G₀W₀ in our tests."], "caution": "Some of these results are doubtful; see the notes after them.", "structure": {"cell": {"a": 9.954, "b": 7.555, "c": 9.862, "beta": 107.38}, "sites": [["P", "4e", 0.1345, 0.0851, 0.2152], ["P", "4e", 0.3074, 0.6985, 0.6583], ["N", "4e", 0.0125, 0.5631, 0.2424], ["N", "4e", 0.0803, 0.2203, 0.0761], ["N", "4e", 0.1689, 0.6159, 0.6813], ["N", "4e", 0.2995, 0.5895, 0.1267], ["N", "4e", 0.339, 0.6026, 0.523], ["N", "4e", 0.4389, 0.6881, 0.8076], ["H", "4e", -0.0053, 0.1758, -0.0031], ["H", "4e", 0.0186, 0.0389, 0.6769], ["H", "4e", 0.0581, 0.6766, 0.2208], ["H", "4e", 0.1569, 0.242, 0.5329], ["H", "4e", 0.2691, 0.542, 0.0261], ["H", "4e", 0.263, 0.5242, 0.4601], ["H", "4e", 0.2971, 0.4998, 0.2027], ["H", "4e", 0.3993, 0.6631, 0.4693], ["H", "4e", 0.4516, 0.5649, 0.8517], ["H", "4e", 0.4687, 0.2347, 0.7032], ["S", "4e", 0.2975, 0.2078, 0.3538]], "relaxed_in": "r²SCAN+rVV10", "starting_structure": "a calculated one from the Materials Project"}, "values": {"host_band_gap_eV": 5.65, "stable_charges": [2, 1, 0, -1], "transition_levels": [{"charges": "+2/+1", "above_valence_band_eV": 0.97, "below_conduction_band_eV": 4.68}, {"charges": "+1/0", "above_valence_band_eV": 1.3, "below_conduction_band_eV": 4.35}, {"charges": "0/-1", "above_valence_band_eV": 5.29, "below_conduction_band_eV": 0.36}], "formation_energy_with_fermi_level_at_valence_band_top_eV": {"+2": -1.01, "+1": -0.04, "0": 1.25, "-1": 6.54, "-2": 12.46}, "formation_energy_with_fermi_level_in_mid_gap_eV": 1.25, "growth_for_these_energies": {"chemical_potentials_from_elements_at_0_K_eV": {"S": -0.88}, "in_equilibrium_with": ["elemental P", "solid P₃N₉H₁₂ from the Materials Project", "solid PN₃H₆S from the Materials Project", "solid (NH₄)₂S from OQMD"]}, "unpaired_electrons": {"+2": 0, "+1": 1, "0": 0, "-1": 1}, "capture_of_a_carrier": {"charge_before": 1, "captures": "electron", "zero_phonon_line_eV": 4.35, "relaxation_energy_eV": 1.44, "mean_phonon_energy_meV": 92, "huang_rhys_factor": null, "classical_barrier_to_nonradiative_capture_eV": 1.47, "emission_peak_if_radiative_eV": 2.91, "emission_width_at_300_K_eV": 0.88}}, "ground_state": {"method": "r²SCAN+rVV10", "program": "our DFT code", "energy_above_hull_meV_per_atom": 0, "magnetic_order": "none"}, "notes_on_the_results": {"notes": ["Aligned by the mean electrostatic potential, HSE06's valence-band top lies 0.50 eV below r²SCAN+rVV10's, and its conduction-band bottom 0.39 eV above r²SCAN+rVV10's, whose gap is 4.76 eV with the supercell's settings. Unless it is said below, a deep level stays put while those edges move, so its depth changes by that edge's shift.", "At a charge of +2, its nearest P (at first 2.01 Å away) moves about 0.35 Å outwards. At a charge of +1, with one unpaired electron and 81% of the atoms' spin on one P and two N, its nearest P (at first 2.01 Å away) moves about 0.05 Å outwards. At a charge of 0, its nearest P (at first 2.01 Å away) moves about 0.15 Å inwards. At a charge of −1, with one unpaired electron and 53% of the atoms' spin on four N and one P, one H atom nearby moves 1.7 Å towards the site, and then has 1 N at 1.03 Å, while one other H atom moves 1.0 Å towards the site.", "By these energies the crystal can't form from H₂ and N₂ at 1000 K and 1 bar (−0.71 eV for H and −1.03 eV for N), so the growth that needs the least of those gases is taken, whether or not it is the best.", "At a charge of +1 the defect can capture an electron from the conduction-band bottom, which frees 4.35 eV. The atoms then move, by 3.6 amu^½ Å in mass-weighted distance, and give 1.44 eV to phonons, so the emission peaks at 2.91 eV. Of that relaxation, 0.26 eV is the correction for the cell's size, mostly for the ions' polarisation beyond it. The motion and its forces are only those within the cell. By the forces that set off that motion, the phonons' mean energy is 92 meV, and so the Huang–Rhys factor is 16. That makes the band 0.86 eV wide at half its height in the cold, and 0.88 eV at 300 K. The two states' parabolas cross 1.5 eV up, which is the classical barrier to capture without light. Any error in HSE06's gap passes into these energies. Stiff modes rule the phonons' mean energy, and far softer ones the atoms' motion, so that Huang–Rhys factor can't be trusted. The electron is taken from its band's edge, though by this method it first traps itself in this crystal, by 1.17 eV, which would lower the zero-phonon line by as much. In our tests in GaN, this method's emission peaks were 0.15 to 0.9 eV too low.", "With the Fermi level less than 0.51 eV above the valence-band top its energy is below zero, so it would form until it had pushed the Fermi level back.", "At a charge of −2, where it isn't stable, the last carriers may be the band's own, which only so small a cell holds near the defect. The level (0/−1) lies inside r²SCAN's own conduction band, and would leave the gap if it moved with that edge to HSE06's. By this method, the last electron at a charge of −1 is bound hardly more deeply, if at all, than one that traps itself in the perfect crystal, which gains 1.17 eV with its self-interaction avoided. So it may belong or pass to the host, and that charge may not be stable. Only the nearest neighbours are listed, so longer bonds may be left out. HSE06 often makes so wide a gap too narrow, by a few tenths of an eV or, in the widest, by over 2 eV, so levels may lie further from one edge or both than is given, and one just inside the true gap may be missed. The edges' error also passes into the formation energies of charged states, and of those with a shallow or localised carrier."]}, "run_times": {"this_property": ["Our DFT code, r²SCAN single point, 2 runs (76 atoms): 9 s (18 k-points) and 29 s (60 k-points) on 16 vCPUs (Intel Xeon).", "Our DFT code, r²SCAN single point with band energies, 3 runs (76 atoms): from 8 s (18 k-points, bands at 5 k-points) to 42 s (18 k-points, bands at 68 k-points) on 16 vCPUs, summing to 73 s.", "Our DFT code, HSE06 single point (76 atoms, 8 k-points): 89 s on 32 vCPUs (Intel Xeon).", "Our DFT code, r²SCAN DFPT Γ-point phonons, permittivity and Born charges with their ground state (76 atoms, 18 k-points, further k-points of its own for the field's response): 4.8 min on 16 vCPUs (Intel Xeon).", "pydefect, finite-size charge corrections, 21 runs: 2 to 3 s each on 4 vCPUs, summing to 50 s.", "Its runs, timed or not, include those on the perfect crystal, and any on an element, but not those behind its hull of competing phases."]}}